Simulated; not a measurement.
{"formula": "CaTe2O5", "space_group": "P2_1/c", "property": "point defect", "of": {"defect": "Ni on Te's site", "site": ["Te", "4e", 0.3492, 0.143, 0.4901]}, "method": {"name": "r²SCAN supercell at one k-point, searched from several starting structures in PBEsol, relaxed in VASP, given its energies by single points in our DFT code, corrected for its size, and set against HSE06's band edges", "program": "VASP 6.6.1 for the supercells' structures, with our DFT code for their energies, our DFT code for the band edges and the permittivity, and pydefect 0.10.1 for the correction", "known_error": "Twenty-nine levels of Ti to Cu, nearly all in tetrahedral semiconductors, were 0.2 eV from measured ones on average, but both in gaps of over 3.5 eV were 0.8 too high; formation energies were 0.5 eV off for Schottky and Frenkel pairs, nearly all in halides, and a like calculation of neutral oxygen vacancies was 0.8 eV off. All those tests but the oxygen vacancies' had VASP's energies for the supercells, and not our DFT code's. The cells weren't relaxed again in our DFT code, which would usually change the energies only slightly. A capture's relaxation and emission peak are more sensitive to that."}, "notes": ["The remaining notes are on the crystal's structure and ground state.", "The gap in r²SCAN is typically 20 to 30% too narrow, by our tests."], "caution": "Some of these results are doubtful; see the notes after them.", "structure": {"cell": {"a": 9.469, "b": 5.735, "c": 11.093, "beta": 114.76}, "sites": [["Ca", "4e", 0.0221, 0.2012, 0.1396], ["Te", "4e", 0.2612, 0.6809, 0.2215], ["Te", "4e", 0.3492, 0.143, 0.4901], ["O", "4e", 0.1171, 0.6428, 0.5866], ["O", "4e", 0.1391, 0.511, 0.2855], ["O", "4e", 0.2043, 0.522, 0.8453], ["O", "4e", 0.2253, 0.0883, 0.5977], ["O", "4e", 0.4779, 0.6066, 0.0909]], "relaxed_in": "r²SCAN", "starting_structure": "a measured one from the Crystallography Open Database"}, "values": {"host_band_gap_eV": 4.72, "stable_charges": [2, 1, -1, -2, -4], "transition_levels": [{"charges": "+2/+1", "above_valence_band_eV": null, "below_conduction_band_eV": null}, {"charges": "+1/-1", "above_valence_band_eV": 1.48, "below_conduction_band_eV": 3.23}, {"charges": "-1/-2", "above_valence_band_eV": 2.45, "below_conduction_band_eV": 2.27}, {"charges": "-2/-4", "above_valence_band_eV": 4.14, "below_conduction_band_eV": 0.58}], "formation_energy_with_fermi_level_at_valence_band_top_eV": {"+2": 0.1, "+1": null, "0": 2.66, "-1": 3.92, "-2": 6.37, "-3": 11.11, "-4": 14.64}, "formation_energy_with_fermi_level_in_mid_gap_eV": 1.56, "growth_for_these_energies": {"favours_the_defect": "most", "chemical_potentials_from_elements_at_0_K_eV": {"Ni": -1.33, "Te": -1.15}, "in_equilibrium_with": ["O₂ gas at 1000 K and 1 bar", "solid Ca₄Te₅O₁₄ from the Materials Project", "solid Ni₃TeO₆ from the Materials Project"]}, "unpaired_electrons": {"+2": 2, "+1": null, "-1": 1, "-2": 2, "-4": 2}, "capture_of_a_carrier": {"charge_before": -2, "captures": "hole", "zero_phonon_line_eV": 2.45, "relaxation_energy_eV": null, "mean_phonon_energy_meV": null, "huang_rhys_factor": null, "classical_barrier_to_nonradiative_capture_eV": null, "emission_peak_if_radiative_eV": null, "emission_width_at_300_K_eV": null}}, "ground_state": {"method": "r²SCAN", "program": "our DFT code", "energy_above_hull_meV_per_atom": 0, "magnetic_order": "none"}, "notes_on_the_results": {"notes": ["Charges from +2 to −4 were calculated, in a supercell of 64 atoms whose images lie 11.1 Å apart. There, at one mean-value k-point, away from Γ, VASP relaxed 37 defect structures with PBEsol, and then, with r²SCAN, the best at each charge that the defect held. A relaxation stops, often at its first step in the second functional, once it is predicted to gain under 4 meV more in the first or 8 meV in the second, and that gain is counted. One that runs out of steps may have up to 50 meV left. The size correction (after Kumagai and Oba) uses a static permittivity of 8.5 to 19.4 by axis. Of two sites it is on the one that is lowest at a charge of −2, by 1.03 eV in PBEsol. Its other charges were started only there, and on another site its levels may differ.", "Aligned by the mean electrostatic potential, HSE06's valence-band top lies 0.56 eV below r²SCAN's, and its conduction-band bottom 0.28 eV above r²SCAN's, whose gap is 3.87 eV with the supercell's settings. These values leave out spin–orbit coupling, which hardly changes the ground state's gap. Unless it is said below, a deep level stays put while those edges move, so its depth changes by that edge's shift.", "The formation energies and levels are from single points in our DFT code with r²SCAN, at the same k-point, on the structures that VASP relaxed: the perfect cell's and the defect's at charges of +2, +1, 0, −1, −2, −3 and −4. The elements' energies are our DFT code's too, as the chemical potentials are. The structures, the spins, the orbitals that decide which states count and the relaxation that follows a capture are VASP's. So are r²SCAN's own gap and band edges above, and the energy by which the perfect crystal traps a carrier, which therefore compares only roughly with the energies here.", "The level (+1/−1) takes more than one electron at once (negative U), and there the charge 0 lies 0.22 eV higher. The level (−2/−4) takes more than one electron at once (negative U), and there the charge −3 lies 0.60 eV higher.", "At a charge of −2, with two unpaired electrons and 84% of the atoms' spin on one Ni, it has 4 O at 1.91 to 2.03 Å, where Te had 4 O at 1.87 to 2.18 Å, and lies 0.5 Å off the site. At a charge of −1, with one unpaired electron and 76% of the atoms' spin on one Ni, it has 4 O at 1.80 to 1.87 Å, where Te had 4 O at 1.87 to 2.18 Å, and lies 0.6 Å off the site. At a charge of −4, with two unpaired electrons and 84% of the atoms' spin on one Ni, it has 4 O at 1.93 to 2.00 Å, where Te had 4 O at 1.87 to 2.18 Å, and lies 0.4 Å off the site. At a charge of +1, with three unpaired electrons and 66% of the atoms' spin on one Ni, it has 4 O at 1.81 to 2.00 Å, where Te had 4 O at 1.87 to 2.18 Å, and lies 0.8 Å off the site, and 2 O atoms have moved 0.9 to 1.1 Å off their sites. At a charge of +2, with two unpaired electrons and 59% of the atoms' spin on one Ni, it has 4 O at 1.75 to 1.84 Å, where Te had 4 O at 1.87 to 2.18 Å, and lies 1.0 Å off the site, and 2 O atoms have moved 0.8 to 1.0 Å off their sites.", "At a charge of −2 the defect can capture a hole from the valence-band top, which frees 2.45 eV. The energy that the atoms then give to phonons is uncertain, since before they move the captured carrier may lie partly in a band, so it isn't given, and nor is what follows from it. Any error in HSE06's gap passes into these energies. Transitions within Ni's own d or f shells weren't calculated. The hole is taken from its band's edge, though by this method it first traps itself in this crystal, by 0.78 eV, which would lower the zero-phonon line by as much.", "Where Ni has a partly filled d or f shell, its levels are less sure, since r²SCAN misplaces such a shell. The spin isn't settled, since with one unpaired electron the charge of +1 lies only about 0.01 eV higher than with three.", "O₂ is taken as no richer than at 1000 K and 1 bar, and all else is at 0 K. With the Fermi level less than 1.53 eV below the conduction-band bottom its energy is below zero, so it would form until it had pushed the Fermi level back.", "The size correction reaches 2.2 eV, so the energy at a charge of −3 and −4 is less sure. By this method, the last hole at a charge of +2 is bound hardly more deeply, if at all, than one that traps itself in the perfect crystal, which gains 0.78 eV with its self-interaction avoided. So it may belong or pass to the host, and that charge may not be stable. By this method, the last electron at a charge of −4 is bound hardly more deeply, if at all, than one that traps itself in the perfect crystal, which gains 0.93 eV with its self-interaction avoided. So it may belong or pass to the host, and that charge may not be stable. Only the nearest neighbours are listed, so longer bonds may be left out. HSE06 often makes so wide a gap too narrow, by a few tenths of an eV or, in the widest, by over 2 eV, so levels may lie further from one edge or both than is given, and one just inside the true gap may be missed. The edges' error also passes into the formation energies of charged states, and of those with a shallow or localised carrier.", "At one or more charges, the potentials at the distant atoms, on which the correction for the supercell's size is aligned, disagree among themselves. So that correction is unusually uncertain there, and the values that it's likeliest to spoil aren't given."]}, "run_times": {"this_property": ["Our DFT code, r²SCAN single point (32 atoms, 16 k-points): 23 s on 4 vCPUs (Intel Xeon 6975P-C).", "Our DFT code, HSE06 single point with band energies (32 atoms, 12 k-points, bands at 1 k-point): 3.1 min on 16 vCPUs (AMD EPYC).", "Our DFT code, r²SCAN single point with band energies (32 atoms, 45 k-points, bands at 4 k-points): 37 s on 16 vCPUs (Intel Xeon).", "Our DFT code, r²SCAN DFPT Γ-point phonons, permittivity and Born charges with their ground state (32 atoms, 16 k-points, further k-points of its own for the field's response): 2.4 min on 16 vCPUs (Intel Xeon).", "pydefect, finite-size charge corrections, 46 runs: 1 to 3 s each on 4 vCPUs (AMD EPYC), summing to 1.8 min.", "Our DFT code, r²SCAN single point, 8 runs (64 atoms, 1 k-point): from 48 s to 1.7 min (spin-polarised, charged cell) on 4 vCPUs (Intel Xeon), summing to 12 min.", "Its runs, timed or not, include those on the perfect crystal, and any on an element, but not those behind its hull of competing phases."]}}